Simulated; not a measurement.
{"material": "LaGe on ZnS(110)", "family": "metallic compounds on III–V and II–VI semiconductors", "design": {"semiconductor": "ZnS", "face": "(110)", "contact": "LaGe"}, "name": "LaGe on ZnS(110)", "semiconductor": "ZnS", "semiconductor_face": "(110)", "contact": "LaGe", "contact_structure": "relaxed from COD 7222537", "contact_space_group": "Cmcm", "spin": "none, so any magnetic order is left out", "terminating_element": null, "segregated_element": null, "method": "Periodic cells of alternating semiconductor and contact, each with two interfaces and its own orientation of the contact, which takes the strain. The learned potential PET-MAD chose each cell's endings and arrangement. Our DFT code then relaxed all but the semiconductor's middle in r²SCAN (PAW, 480 eV). A barrier joins r²SCAN's Fermi level to the bulk's HSE06 band edges through the electrostatic potential in that middle, with spin–orbit coupling in the valence edge. It and the interface energy are means of the cell's two interfaces. The interface energy is against the bulk semiconductor and the strained contact, whose strain energy is the learned potential's, at the chemical potentials given, which are in the middle of any range that is left free, and against the pure element for any added atoms. That with no reservoir has each cell at the potentials that favour it least, of those that the two crystals allow. A relaxation has settled once its forces are under 0.12 eV/Å and the next step promises under 0.03 eV, or once they are under 0.35 eV/Å and two steps have gained under 0.03 eV.", "check_against_measurements": {"summary": "This method failed its comparison with measurements on such contacts. Against 47 published barriers of cleanly laid contacts on III–V crystals, nearly all pure metals and two on an antimony-covered face, it was 0.30 eV off (root mean square), and 0.19 eV too low on average. The difference between two contacts on one crystal was 0.22 eV off, which is worse than the 0.17 eV of predicting none, though the difference between two semiconductors under one metal did beat that. These compounds, the ordered alloys and interface energies are unchecked. So these values are this method's, and aren't known to be a real contact's.", "properties": {}}, "notes": ["every interface is clean and at 0 K; the search lets the outer 3 to 4 Å of each crystal mix, which for a reactive metal can take up most or all of the contact, as that may be only 11 Å thick", "the search is short and can miss the lowest arrangement, and the barriers have no image lowering or band bending", "the k-mesh is shifted to leave out the zone's centre, so states at a band's very edge aren't sampled; a negative barrier means that the Fermi level lies in the band, and its size is rough", "VASP supplied the band edges' small steps from the k-mesh to the true extrema, and the spin–orbit shift", "the comparison with measurements above has no II–VI crystal; in a separate one, electron barriers on ZnS, ZnTe and CdTe were nearly 0.4 eV too low"], "caution": "Some of these results are doubtful; see the notes after them.", "electron_barrier_eV": 0.82, "hole_barrier_eV": 2.54, "hse06_band_gap_eV": 3.36, "interface_energy_J_per_m2": -1.16, "interface_energy_with_no_reservoir_J_per_m2": -0.03, "values_are": "means over the cells", "cells_without_a_result": 0, "barrier_standard_error_eV": 0.34, "barrier_standard_error_is": "from the difference between a cell's two interfaces", "chemical_potentials_against_the_elements_eV": {"Zn": -0.98, "S": -0.98, "La": -0.95, "Ge": -0.95}, "cells": [{"contact_face": "(010)", "contact_strains_percent": [1.8, -2.6], "area_angstrom2": 61.6, "formula": "Ge16La20S40Zn35", "electron_barrier_eV": 0.8, "hole_barrier_eV": 2.55, "interface_energy_J_per_m2": -1.29, "rough_electron_barriers_at_the_semiconductors_upper_and_lower_faces_from_the_field_in_its_middle_eV": [0.42, 1.19], "depth_of_the_deepest_atom_whose_bonding_differs_from_the_bulks_angstrom": 3.9, "k_mesh": [4, 4, 1], "largest_force_eV_per_angstrom": 0.061, "relaxation_settled": true, "thickest_mixed_layer_angstrom": 3.1, "contact_atoms": 36, "contact_atoms_over_3.6_angstrom_from_the_semiconductors": 21, "structure_from_the_learned_potential": {"lattice_angstrom": [[3.81, 5.388, 0.0], [-7.62, 5.388, 0.0], [-2.874, 0.937, 40.823]], "species": ["La", "La", "Ge", "Ge", "Ge", "Ge", "La", "La", "Zn", "S", "La", "S", "Zn", "S", "La", "S", "S", "S", "Zn", "Zn", "Zn", "S", "Zn", "Zn", "S", "S", "S", "S", "S", "Zn", "Zn", "Zn", "S", "S", "S", "Zn", "Zn", "Zn", "S", "S", "S", "Zn", "Zn", "Zn", "S", "S", "S", "Zn", "Zn", "Zn", "S", "S", "S", "Zn", "Zn", "Zn", "S", "S", "S", "Zn", "Zn", "Zn", "S", "S", "S", "Zn", "Zn", "Zn", "S", "S", "Zn", "S", "Zn", "Zn", "Zn", "Zn", "S", "S", "Zn", "S", "S", "Zn", "La", "S", "La", "S", "S", "La", "La", "Ge", "Ge", "Ge", "Ge", "La", "La", "La", "La", "Ge", "Ge", "Ge", "Ge", "La", "La", "La", "La", "Ge", "Ge", "Ge", "Ge", "La", "La"], "cartesian_positions_angstrom": [[-0.101, 6.746, -15.946], [-3.92, 9.428, -15.79], [-4.657, 4.341, -15.469], [-3.177, 6.405, -15.454], [0.612, 3.768, -15.228], [-0.824, 1.679, -15.067], [-2.162, 4.197, -13.479], [-5.575, 6.634, -13.362], [-1.191, 7.875, -13.286], [-3.886, 9.042, -12.83], [1.633, 5.564, -12.623], [-4.353, 4.592, -11.661], [-0.092, 1.974, -11.237], [-0.432, 4.257, -11.264], [-3.071, 9.794, -10.154], [-5.656, 7.05, -9.687], [-1.917, 7.023, -9.58], [2.044, 6.47, -9.652], [-3.733, 5.621, -9.596], [-0.101, 5.565, -9.381], [-1.898, 2.625, -7.791], [-3.795, 4.088, -7.762], [-5.755, 8.122, -7.615], [-1.873, 8.063, -7.488], [-0.053, 4.061, -7.618], [-3.794, 9.394, -7.475], [-1.888, 6.69, -5.67], [-5.71, 6.738, -5.738], [-1.925, 1.388, -5.776], [-3.812, 5.357, -5.756], [-7.635, 5.445, -5.664], [0.023, 5.375, -5.696], [-3.81, 4.041, -3.81], [-3.81, 9.429, -3.81], [0.0, 4.041, -3.81], [-1.905, 8.082, -3.81], [-5.715, 8.082, -3.81], [-1.905, 2.694, -3.81], [-1.905, 6.735, -1.905], [-5.715, 6.735, -1.905], [-1.905, 1.347, -1.905], [-3.81, 5.388, -1.905], [-3.81, 10.776, -1.905], [0.0, 5.388, -1.905], [-3.81, 4.041, 0.0], [-3.81, 9.429, 0.0], [0.0, 4.041, 0.0], [-1.905, 8.082, 0.0], [-5.715, 8.082, 0.0], [-1.905, 2.694, 0.0], [-1.905, 6.735, 1.905], [-5.715, 6.735, 1.905], [-1.905, 1.347, 1.905], [-3.81, 5.388, 1.905], [-7.62, 5.388, 1.905], [0.0, 5.388, 1.905], [-3.81, 4.041, 3.81], [-3.81, 9.429, 3.81], [0.0, 4.041, 3.81], [-1.905, 8.082, 3.81], [-5.715, 8.082, 3.81], [-1.905, 2.694, 3.81], [-1.889, 6.721, 5.735], [-5.731, 6.754, 5.759], [-1.904, 1.34, 5.694], [-3.823, 5.412, 5.669], [-7.617, 5.383, 5.696], [0.013, 5.363, 5.74], [-3.805, 9.351, 7.566], [-3.81, 4.039, 7.6], [-1.862, 2.732, 7.535], [-0.006, 4.092, 7.745], [-1.889, 8.05, 7.64], [-5.765, 8.077, 7.696], [-3.835, 5.759, 9.058], [-3.74, 10.694, 9.387], [1.938, 6.682, 9.344], [-1.905, 6.812, 9.648], [0.01, 5.418, 9.716], [-5.751, 6.795, 9.683], [-3.652, 9.717, 11.514], [-3.152, 7.339, 11.828], [-0.911, 2.094, 11.817], [0.351, 4.665, 11.945], [-5.055, 4.913, 13.004], [-2.959, 3.132, 13.417], [0.78, 1.435, 13.823], [-5.095, 9.049, 13.968], [-1.003, 6.131, 14.059], [-2.322, 8.679, 15.668], [-3.728, 6.58, 15.841], [1.508, 5.941, 16.084], [0.053, 3.946, 16.164], [-3.032, 3.563, 16.401], [-6.824, 6.298, 16.571], [-4.859, 8.976, 17.878], [-1.143, 6.363, 17.91], [-4.147, 6.017, 18.584], [-0.349, 3.356, 18.69], [-1.825, 9.312, 18.665], [1.952, 6.597, 18.667], [-6.799, 6.311, 20.326], [-3.012, 3.627, 20.338], [-2.973, 7.664, 21.12], [0.808, 4.991, 21.148], [-5.659, 7.944, 22.768], [-1.824, 5.262, 22.844], [-4.151, 10.092, 22.792], [-0.33, 7.37, 22.858], [-4.865, 4.954, 23.516], [-1.121, 2.309, 23.577]]}, "structure_relaxed_in_r2scan": {"lattice_angstrom": [[3.81, 5.388, 0.0], [-7.62, 5.388, 0.0], [-2.853, 0.907, 40.905]], "species": ["La", "La", "Ge", "Ge", "Ge", "Ge", "La", "La", "Zn", "S", "La", "S", "Zn", "S", "La", "S", "S", "S", "Zn", "Zn", "Zn", "S", "Zn", "Zn", "S", "S", "S", "S", "S", "Zn", "Zn", "Zn", "S", "S", "S", "Zn", "Zn", "Zn", "S", "S", "S", "Zn", "Zn", "Zn", "S", "S", "S", "Zn", "Zn", "Zn", "S", "S", "S", "Zn", "Zn", "Zn", "S", "S", "S", "Zn", "Zn", "Zn", "S", "S", "S", "Zn", "Zn", "Zn", "S", "S", "Zn", "S", "Zn", "Zn", "Zn", "Zn", "S", "S", "Zn", "S", "S", "Zn", "La", "S", "La", "S", "S", "La", "La", "Ge", "Ge", "Ge", "Ge", "La", "La", "La", "La", "Ge", "Ge", "Ge", "Ge", "La", "La", "La", "La", "Ge", "Ge", "Ge", "Ge", "La", "La"], "cartesian_positions_angstrom": [[-0.144, 6.815, -15.965], [-3.944, 9.468, -15.81], [-4.683, 4.432, -15.463], [-3.219, 6.456, -15.468], [0.593, 3.812, -15.25], [-0.845, 1.773, -15.092], [-2.12, 4.304, -13.545], [-5.648, 6.693, -13.425], [-1.134, 7.966, -13.263], [-3.937, 9.057, -12.857], [1.676, 5.688, -12.593], [-4.367, 4.608, -11.675], [0.033, 1.891, -11.088], [-0.326, 4.166, -11.326], [-3.061, 9.752, -10.204], [-5.621, 7.036, -9.603], [-1.901, 6.968, -9.583], [2.007, 6.484, -9.63], [-3.74, 5.604, -9.592], [-0.095, 5.484, -9.434], [-1.908, 2.6, -7.792], [-3.799, 4.066, -7.752], [-5.736, 8.121, -7.579], [-1.891, 8.042, -7.509], [-0.058, 4.035, -7.609], [-3.784, 9.404, -7.485], [-1.895, 6.69, -5.667], [-5.706, 6.73, -5.703], [-1.929, 1.374, -5.757], [-3.813, 5.347, -5.774], [-7.632, 5.442, -5.682], [0.014, 5.368, -5.715], [-3.81, 4.041, -3.81], [-3.81, 9.429, -3.81], [0.0, 4.041, -3.81], [-1.905, 8.082, -3.81], [-5.715, 8.082, -3.81], [-1.905, 2.694, -3.81], [-1.905, 6.735, -1.905], [-5.715, 6.735, -1.905], [-1.905, 1.347, -1.905], [-3.81, 5.388, -1.905], [-3.81, 10.776, -1.905], [0.0, 5.388, -1.905], [-3.81, 4.041, 0.0], [-3.81, 9.429, 0.0], [0.0, 4.041, 0.0], [-1.905, 8.082, 0.0], [-5.715, 8.082, 0.0], [-1.905, 2.694, 0.0], [-1.905, 6.735, 1.905], [-5.715, 6.735, 1.905], [-1.905, 1.347, 1.905], [-3.81, 5.388, 1.905], [-7.62, 5.388, 1.905], [0.0, 5.388, 1.905], [-3.81, 4.041, 3.81], [-3.81, 9.429, 3.81], [0.0, 4.041, 3.81], [-1.905, 8.082, 3.81], [-5.715, 8.082, 3.81], [-1.905, 2.694, 3.81], [-1.882, 6.723, 5.718], [-5.721, 6.746, 5.742], [-1.892, 1.345, 5.691], [-3.813, 5.407, 5.679], [-7.608, 5.382, 5.703], [0.021, 5.37, 5.738], [-3.79, 9.346, 7.555], [-3.786, 4.045, 7.61], [-1.845, 2.729, 7.549], [0.018, 4.084, 7.711], [-1.862, 8.049, 7.638], [-5.749, 8.061, 7.694], [-3.804, 5.752, 9.11], [-3.721, 10.658, 9.416], [1.975, 6.673, 9.339], [-1.86, 6.806, 9.61], [0.039, 5.423, 9.681], [-5.746, 6.781, 9.651], [-3.635, 9.594, 11.483], [-3.265, 7.197, 11.773], [-0.948, 2.181, 11.842], [0.35, 4.683, 11.894], [-5.112, 4.841, 13.014], [-2.957, 3.149, 13.453], [0.752, 1.406, 13.777], [-5.125, 9.064, 13.996], [-1.048, 6.126, 14.053], [-2.341, 8.655, 15.625], [-3.763, 6.61, 15.845], [1.491, 5.935, 16.012], [0.048, 3.965, 16.09], [-3.04, 3.579, 16.435], [-6.848, 6.311, 16.558], [-4.88, 9.007, 17.877], [-1.135, 6.372, 17.873], [-4.164, 6.014, 18.56], [-0.387, 3.351, 18.669], [-1.817, 9.348, 18.656], [1.965, 6.65, 18.687], [-6.797, 6.332, 20.411], [-3.021, 3.656, 20.431], [-2.99, 7.692, 21.12], [0.797, 5.005, 21.131], [-5.647, 7.992, 22.854], [-1.82, 5.311, 22.92], [-4.186, 10.079, 22.854], [-0.37, 7.363, 22.863], [-4.879, 4.981, 23.571], [-1.135, 2.325, 23.619]]}}, {"contact_face": "(130)", "contact_strains_percent": [-2.6, -4.5], "area_angstrom2": 61.6, "formula": "Ge15La17S42Zn35", "electron_barrier_eV": 0.83, "hole_barrier_eV": 2.53, "interface_energy_J_per_m2": -1.04, "rough_electron_barriers_at_the_semiconductors_upper_and_lower_faces_from_the_field_in_its_middle_eV": [1.38, 0.28], "k_mesh": [4, 4, 1], "largest_force_eV_per_angstrom": 0.103, "relaxation_settled": true, "thickest_mixed_layer_angstrom": 2.5, "contact_atoms": 32, "contact_atoms_over_3.6_angstrom_from_the_semiconductors": 20, "structure_from_the_learned_potential": {"lattice_angstrom": [[3.81, 5.388, 0.0], [-7.62, 5.388, 0.0], [-3.566, 0.096, 39.61]], "species": ["Ge", "Ge", "La", "Ge", "Ge", "La", "La", "S", "S", "La", "La", "S", "S", "Zn", "S", "S", "S", "Zn", "Zn", "Zn", "Zn", "Zn", "Zn", "S", "S", "S", "S", "S", "S", "Zn", "Zn", "Zn", "S", "S", "S", "Zn", "Zn", "Zn", "S", "S", "S", "Zn", "Zn", "Zn", "S", "S", "S", "Zn", "Zn", "Zn", "S", "S", "S", "Zn", "Zn", "Zn", "S", "S", "S", "Zn", "Zn", "Zn", "S", "S", "S", "Zn", "Zn", "Zn", "S", "S", "S", "Zn", "Zn", "Zn", "Zn", "S", "Zn", "S", "Zn", "S", "Zn", "S", "S", "S", "La", "La", "S", "La", "Ge", "S", "Ge", "Ge", "La", "Ge", "Ge", "La", "La", "Ge", "Ge", "La", "La", "Ge", "Ge", "La", "La", "Ge", "Ge", "La", "La"], "cartesian_positions_angstrom": [[0.746, 4.648, -16.57], [-1.607, 1.389, -16.556], [-0.791, 7.351, -16.17], [-5.245, 4.803, -14.942], [-3.74, 7.004, -14.92], [-1.93, 4.208, -14.669], [2.294, 5.223, -13.906], [-0.146, 6.242, -13.321], [-0.39, 2.421, -12.966], [-1.909, 8.141, -12.542], [-5.488, 6.639, -12.424], [-3.466, 4.425, -11.647], [-4.179, 9.488, -11.55], [-2.055, 2.644, -11.407], [-1.893, 6.926, -9.646], [-5.735, 6.626, -9.56], [1.926, 6.783, -9.518], [-3.844, 10.666, -9.547], [-3.699, 5.437, -9.492], [-0.06, 5.772, -9.088], [-5.701, 8.01, -7.665], [-1.904, 8.14, -7.633], [-1.905, 2.747, -7.574], [0.024, 4.043, -7.646], [-3.786, 4.077, -7.633], [-3.849, 9.403, -7.63], [-1.893, 6.754, -5.757], [-5.728, 6.728, -5.735], [-1.9, 1.349, -5.734], [-3.803, 5.404, -5.688], [-7.622, 5.368, -5.704], [0.0, 5.394, -5.674], [-3.81, 4.041, -3.81], [-3.81, 9.429, -3.81], [0.0, 4.041, -3.81], [-1.905, 8.082, -3.81], [-5.715, 8.082, -3.81], [-1.905, 2.694, -3.81], [-1.905, 6.735, -1.905], [-5.715, 6.735, -1.905], [-1.905, 1.347, -1.905], [-3.81, 5.388, -1.905], [-3.81, 10.776, -1.905], [0.0, 5.388, -1.905], [-3.81, 4.041, 0.0], [-3.81, 9.429, 0.0], [0.0, 4.041, 0.0], [-1.905, 8.082, 0.0], [-5.715, 8.082, 0.0], [-1.905, 2.694, 0.0], [-1.905, 6.735, 1.905], [-5.715, 6.735, 1.905], [-1.905, 1.347, 1.905], [-3.81, 5.388, 1.905], [-7.62, 5.388, 1.905], [0.0, 5.388, 1.905], [-3.81, 4.041, 3.81], [-3.81, 9.429, 3.81], [0.0, 4.041, 3.81], [-1.905, 8.082, 3.81], [-5.715, 8.082, 3.81], [-1.905, 2.694, 3.81], [-1.912, 6.708, 5.692], [-5.703, 6.758, 5.725], [-1.91, 1.346, 5.72], [-3.825, 5.374, 5.727], [-7.608, 5.414, 5.697], [0.003, 5.372, 5.738], [-3.768, 9.471, 7.61], [-3.843, 4.004, 7.625], [-0.008, 4.02, 7.654], [-5.675, 8.138, 7.614], [-1.924, 8.041, 7.589], [-1.925, 2.685, 7.635], [-7.543, 5.55, 9.4], [-1.963, 6.614, 9.45], [-3.89, 5.287, 9.56], [1.875, 6.726, 9.547], [-0.008, 5.293, 9.607], [-5.621, 6.87, 9.561], [-2.032, 8.034, 11.194], [-3.521, 9.95, 11.502], [-3.957, 3.947, 11.501], [-0.047, 4.261, 11.698], [-5.425, 8.068, 12.245], [-1.863, 2.171, 12.303], [-2.858, 7.044, 13.253], [-5.672, 4.287, 13.925], [2.691, 4.995, 14.729], [-3.036, 3.303, 14.771], [0.467, 1.558, 14.691], [0.67, 6.45, 15.399], [-2.393, 5.964, 15.856], [-3.826, 8.632, 16.611], [-5.355, 6.504, 16.488], [0.574, 3.829, 16.778], [-0.594, 0.705, 17.688], [-2.148, 3.403, 18.122], [0.109, 6.73, 17.965], [-5.172, 3.973, 18.353], [-4.847, 7.751, 19.419], [1.33, 4.983, 19.915], [-0.217, 2.883, 19.892], [-1.898, 5.708, 20.046], [-3.025, 2.427, 21.083], [-4.73, 5.238, 21.29], [-2.408, 8.521, 21.268], [-0.076, 0.356, 21.83], [0.225, 4.176, 22.704]]}, "structure_relaxed_in_r2scan": {"lattice_angstrom": [[3.81, 5.388, 0.0], [-7.62, 5.388, 0.0], [-3.713, 0.068, 39.583]], "species": ["Ge", "Ge", "La", "Ge", "Ge", "La", "La", "S", "S", "La", "La", "S", "S", "Zn", "S", "S", "S", "Zn", "Zn", "Zn", "Zn", "Zn", "Zn", "S", "S", "S", "S", "S", "S", "Zn", "Zn", "Zn", "S", "S", "S", "Zn", "Zn", "Zn", "S", "S", "S", "Zn", "Zn", "Zn", "S", "S", "S", "Zn", "Zn", "Zn", "S", "S", "S", "Zn", "Zn", "Zn", "S", "S", "S", "Zn", "Zn", "Zn", "S", "S", "S", "Zn", "Zn", "Zn", "S", "S", "S", "Zn", "Zn", "Zn", "Zn", "S", "Zn", "S", "Zn", "S", "Zn", "S", "S", "S", "La", "La", "S", "La", "Ge", "S", "Ge", "Ge", "La", "Ge", "Ge", "La", "La", "Ge", "Ge", "La", "La", "Ge", "Ge", "La", "La", "Ge", "Ge", "La", "La"], "cartesian_positions_angstrom": [[0.898, 4.706, -16.479], [-1.455, 1.427, -16.497], [-0.646, 7.401, -16.122], [-5.143, 4.888, -14.916], [-3.651, 7.005, -14.876], [-1.756, 4.256, -14.752], [2.42, 5.34, -13.885], [0.016, 6.289, -13.003], [-0.395, 2.477, -12.856], [-1.88, 8.227, -12.576], [-5.455, 6.754, -12.372], [-3.49, 4.452, -11.607], [-4.186, 9.451, -11.511], [-2.372, 2.393, -11.616], [-1.94, 6.907, -9.626], [-5.77, 6.603, -9.514], [1.86, 6.769, -9.545], [-3.903, 10.673, -9.554], [-3.734, 5.396, -9.48], [-0.108, 5.727, -9.125], [-5.73, 8.012, -7.669], [-1.942, 8.125, -7.651], [-1.937, 2.717, -7.614], [-0.014, 4.024, -7.633], [-3.816, 4.059, -7.6], [-3.878, 9.406, -7.612], [-1.909, 6.754, -5.742], [-5.742, 6.73, -5.72], [-1.917, 1.348, -5.73], [-3.817, 5.408, -5.693], [-7.64, 5.376, -5.71], [-0.015, 5.388, -5.691], [-3.81, 4.041, -3.81], [-3.81, 9.429, -3.81], [0.0, 4.041, -3.81], [-1.905, 8.082, -3.81], [-5.715, 8.082, -3.81], [-1.905, 2.694, -3.81], [-1.905, 6.735, -1.905], [-5.715, 6.735, -1.905], [-1.905, 1.347, -1.905], [-3.81, 5.388, -1.905], [-3.81, 10.776, -1.905], [0.0, 5.388, -1.905], [-3.81, 4.041, 0.0], [-3.81, 9.429, 0.0], [0.0, 4.041, 0.0], [-1.905, 8.082, 0.0], [-5.715, 8.082, 0.0], [-1.905, 2.694, 0.0], [-1.905, 6.735, 1.905], [-5.715, 6.735, 1.905], [-1.905, 1.347, 1.905], [-3.81, 5.388, 1.905], [-7.62, 5.388, 1.905], [0.0, 5.388, 1.905], [-3.81, 4.041, 3.81], [-3.81, 9.429, 3.81], [0.0, 4.041, 3.81], [-1.905, 8.082, 3.81], [-5.715, 8.082, 3.81], [-1.905, 2.694, 3.81], [-1.915, 6.713, 5.69], [-5.702, 6.761, 5.718], [-1.912, 1.351, 5.712], [-3.827, 5.377, 5.736], [-7.61, 5.421, 5.701], [0.0, 5.38, 5.74], [-3.772, 9.477, 7.596], [-3.847, 4.011, 7.619], [-0.01, 4.022, 7.629], [-5.674, 8.138, 7.624], [-1.928, 8.045, 7.601], [-1.93, 2.692, 7.643], [-7.557, 5.563, 9.4], [-1.966, 6.62, 9.444], [-3.904, 5.286, 9.582], [1.867, 6.734, 9.528], [-0.005, 5.294, 9.595], [-5.632, 6.869, 9.548], [-2.021, 8.02, 11.221], [-3.518, 9.942, 11.466], [-3.974, 3.97, 11.513], [-0.051, 4.265, 11.66], [-5.412, 8.093, 12.251], [-1.87, 2.223, 12.31], [-2.854, 7.039, 13.247], [-5.768, 4.28, 14.0], [2.673, 5.194, 14.567], [-3.183, 3.218, 14.776], [0.532, 1.638, 14.691], [0.664, 6.347, 15.223], [-2.343, 5.831, 15.848], [-3.651, 8.377, 16.831], [-5.269, 6.454, 16.499], [0.745, 3.832, 16.777], [-0.529, 0.648, 17.656], [-2.079, 3.364, 18.078], [0.221, 6.689, 18.059], [-5.139, 3.943, 18.45], [-4.868, 7.753, 19.585], [1.252, 5.032, 19.876], [-0.257, 2.906, 19.863], [-1.97, 5.752, 20.039], [-2.99, 2.428, 21.149], [-4.744, 5.218, 21.364], [-2.383, 8.534, 21.344], [-0.115, 0.368, 21.77], [0.216, 4.155, 22.7]]}}], "notes_on_the_results": {"notes": ["in cells 1 and 2 the two interfaces together are rich in the semiconductor's anions, as the search could choose among a face's endings and add atoms; a real contact with fewer to draw on could have another barrier", "in all of its cells the two crystals have mixed, so the interface isn't abrupt: the barrier there is that of the mixed layer found, and not of the contact's own crystal and face, and the interface energy includes the heat of that reaction, as far as this thin cell and short search let it go", "the search could add or remove atoms at the chemical potentials given, as if from a reservoir, and the interface energy includes what that gained; had the two crystals been their only source, with pure elements left over, the same cells would give −0.03 J/m², or less if those elements reacted in turn", "the calculated gap is 0.2 to 0.4 eV narrower than the measured one"]}, "run_times": ["structure search with the learned potential PET-MAD, 2 runs (109 to 111 atoms): 440 to 719 s each on 16 vCPUs (AMD EPYC).", "r²SCAN relaxation in our DFT code, 2 runs (109 to 111 atoms): 243 to 269 s each on 16 vCPUs (Intel Xeon).", "r²SCAN single point in our DFT code (111 atoms): 411 s on 16 vCPUs (AMD EPYC).", "r²SCAN single point in our DFT code (109 atoms): 181 s on 16 vCPUs (AMD EPYC)."]}